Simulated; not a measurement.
{"formula": "Cs2NaSbF6", "space_group": "R-3m", "property": "band gap", "method": {"name": "HSE06, without phonons or spin–orbit coupling, but for the values that name the coupling", "program": "dft"}, "notes": ["HSE06's band edges were sought on its k-mesh, at points where the ground state's bands lie at or near their edges, and where its own levels pointed to a narrower gap. So a place that symmetry doesn't fix is usually taken from those bands, and is only rough.", "The change that spin–orbit coupling makes to the gap is from HSE06 made self-consistent with it.", "Coordinates of k are in the reciprocal axes of the conventional cell."], "caution": "The crystal's structure or ground state is in some doubt; see the notes after the results.", "values": {"band_gap_eV": 5.33, "gap_type": "indirect", "valence_top_at": "near k = (0.25, 0.25, 0)", "conduction_bottom_at": "Γ", "least_direct_gap_eV": 5.37, "least_direct_gap_at": "Γ", "band_gap_with_spin_orbit_eV": 5.08, "least_direct_gap_with_spin_orbit_eV": 5.12}, "structure": {"cell": {"a": 6.488, "c": 32.272}, "sites": [["Cs", "6c", 0, 0, 0.1257], ["Cs", "6c", 0, 0, 0.2815], ["Na", "6c", 0, 0, 0.4045], ["Sb", "3a", 0, 0, 0], ["Sb", "3b", 0, 0, 0.5], ["F", "18h", 0.1523, 0.8477, 0.4573], ["F", "18h", 0.1589, 0.8411, 0.0398]], "relaxed_in": "r²SCAN", "starting_structure": "a calculated one from the Open Quantum Materials Database"}, "ground_state": {"method": "r²SCAN", "program": "dft", "energy_above_hull_meV_per_atom": 86, "band_gap_eV": 4.47, "band_gap_with_spin_orbit_eV": 4.23, "magnetic_order": "none"}, "notes_on_the_results": {"notes": ["The remaining notes are on the crystal's structure and ground state.", "Another structure of this formula, one from the Materials Project in space group Fm-3m, lies 22 meV per atom below the crystal."], "on_the_method": {"known_error": "In our tests on ten ionic halides to which it gave 4 to 6 eV, HSE06 was 1.1 to 2.6 eV narrower than the measured band gap."}}, "run_times": {"this_property": ["HSE06 single point with band energies, 2 runs (20 atoms, 16 k-points): 11 s (bands at 1 k-point) and 30 s (bands at 3 k-points) on 16 vCPUs.", "HSE06+SOC single point with band energies (20 atoms, 16 k-points, bands at 1 k-point): 75 s on 32 vCPUs (Intel Xeon).", "Together these used 51 vCPU-minutes."]}}